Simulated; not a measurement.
{"formula": "Ca3AlN", "space_group": "Pm-3m", "property": "electric field gradients and quadrupole couplings", "method": {"name": "r²SCAN", "program": "dft", "known_error": "In our tests on 74 crystals, 83 quadrupole couplings of various elements lay typically 10% from the measured ones, and within 25% four times in five, though small ones can be far off."}, "notes": ["The gradients are for atoms at rest. Vzz is the tensor's principal value of largest size. A coupling is the size of eQVzz/h, for the isotope's tabulated quadrupole moment Q (Stone, IAEA, INDC(NDS)-0833, 2021)."], "values": {"sites": {"Ca": {"Vzz_1e21_V_per_m2": -8.4, "asymmetry": 0.0, "Vzz_axis": "along ⟨100⟩ (towards a neighbouring N)", "isotope": "43Ca", "quadrupole_coupling_size_MHz": 8.29, "highest_NQR_line_MHz": 1.78}, "Al": {"Vzz_1e21_V_per_m2": 0.0}, "N": {"Vzz_1e21_V_per_m2": 0.0}}}, "structure": {"cell": {"a": 4.894}, "sites": [["Ca", "3c", 0, 0.5, 0.5], ["Al", "1a", 0, 0, 0], ["N", "1b", 0.5, 0.5, 0.5]], "relaxed_in": "r²SCAN", "starting_structure": "a calculated one from the Alexandria database"}, "ground_state": {"method": "r²SCAN", "program": "dft", "energy_above_hull_meV_per_atom": 78, "magnetic_order": "none"}, "notes_on_the_results": {"notes": ["Among the atoms of Ca, Vzz lies along 3 different directions."]}, "run_times": {"this_property": ["r²SCAN single point with electric field gradients, 2 runs (5 atoms): 5 s (1,458 k-points) and 8 s (3,456 k-points) on 4 vCPUs (AMD EPYC)."]}}